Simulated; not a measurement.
{"material": "amorphous GaYO₃ on SiGe", "family": "amorphous insulators on silicon, germanium and other cubic channels", "design": {"channel": "SiGe", "host": "Ga", "guest": "Y", "share": 0.5, "nitrogen": 0}, "what": "one periodic stack of amorphous GaYO₃ and SiGe(001), with two interfaces", "formula": "Ga25Y25Ge44O91Si44", "method": "A stack is periodic, with two abrupt interfaces on SiGe(001), and has no native oxide, interlayer, hydrogen or fixed charge. The insulator has just enough extra anions to take the electrons of the faces' cut bonds. The channel is an unstrained, ordered cell of eight atoms, and not a random alloy. The insulator was melted and quenched between the faces by the learned potential PET-MAD, with every mass set to 25 u, under restraints that keep the channel whole, its back bonds free of anions, the anions apart and the film unpolarised. Then r²SCAN relaxed it for up to about eight steps at one k-point, with the channel's inner planes held, and lined up the two sides by the potentials at their atoms. The insulator's edges are medians over 6 cells of the glass alone, which PET-MAD quenched and r²SCAN relaxed. They are from PBE0 with 1/ε∞ of exact exchange, in one snapshot of PET-MAD's zero-point and 300 K vibrations. The channel's edges are HSE06's at r²SCAN's lattice, with the valence edge raised as spin–orbit coupling raises r²SCAN's. The code is our DFT code, but for the channel's lattice and spin–orbit shift and the glass's ε∞, which are VASP's.", "check_against_measurements": {"summary": "This method failed its check, against internal photoemission from one group on 12 channels and photoemission from seven groups on silicon. Between channels, a change in the insulator's conduction edge over the channel's valence edge was 0.68 eV off (root mean square), where 0.5 was allowed and predicting no change gives 0.70. A change of insulator was 0.69 eV off for electrons, against 0.64, and 0.87 for holes, against 0.92. Without silica, both were about twice as far off as predicting no change. Against internal photoemission, the conduction edges of insulators other than silica lay 0.5 eV too low on silicon, on average, and 0.5 eV too high on germanium. Barriers for holes were 0.7 eV too high on average, and Al₂O₃'s and HfO₂'s on silicon 0.9 to 2.3 eV too high. Nine of the alloy channels weren't compared, SiGe among them. The channel's gap, which the barrier for electrons subtracts, is unchecked, as are the density, the permittivity and the bonds.", "properties": {}}, "caveats": ["The potential feels no long-range field, and it sets where the ions near the interface end up, and so the interface's dipole. Melting eight pairs again in r²SCAN moved their mean barriers by up to 0.7 eV, and the standard errors leave that out.", "A stack has a gap if r²SCAN gives it over 0.3 eV at its one k-point. The others are averaged in, and the mean is unsound if they are the majority.", "By our own rule, a cell is partly crystallised if its cations' strongest Bragg peak is over half a perfect crystal's. Glassy ones have 0.15 to 0.4 of it, and some lie between.", "The hybrid's gaps of these glasses can miss those of real films by about 2 eV either way. Silica's is 9.9 eV against a measured 8.9 (Afanas'ev and Stesmans, 2000)."], "this_stack": {"electron_barrier_ev": 1.167, "hole_barrier_ev": 3.376, "r2scan_gap_at_one_k_point_ev": 0.112}, "mean_of_all_stacks": {"electron_barrier_ev": 0.997, "hole_barrier_ev": 3.546, "percent_with_a_gap": 90.0}, "partly_crystallised": false, "strongest_bragg_peak_of_the_cations": 0.233, "mean_atom_of_the_channel_faces": {"bonds_to_insulator_anions": 2.062, "bonds_to_insulator_cations": 0.062, "bonds_along_the_face": 0.0, "share_with_under_four_bonds": 0.062}, "largest_force_left_ev_angstrom": 0.117, "quench_ps": 13.8, "structure_from_learned_potential": {"lattice_angstrom": [[11.106, 0.0, 0.0], [0.0, 11.106, 0.0], [0.0, 0.0, 31.207]], "sites_fractional": [["Si", 0.9694, 0.993, 0.445], ["Ge", 0.2725, 0.2739, 0.4479], ["Si", 0.0254, 0.507, 0.4477], ["Ge", 0.2766, 0.7942, 0.4527], ["Si", 0.5255, 0.9637, 0.4588], ["Ge", 0.6974, 0.2005, 0.4401], ["Si", 0.4875, 0.4766, 0.4503], ["Ge", 0.7735, 0.7646, 0.4446], ["Si", 0.1238, 0.373, 0.4022], ["Ge", 0.3919, 0.1409, 0.4011], ["Si", 0.121, 0.8847, 0.4058], ["Ge", 0.3815, 0.6291, 0.4084], ["Si", 0.6161, 0.3759, 0.4019], ["Ge", 0.8664, 0.1182, 0.397], ["Si", 0.6209, 0.8623, 0.4017], ["Ge", 0.8947, 0.6223, 0.403], ["Si", 0.0008, 0.2488, 0.3569], ["Ge", 0.2501, 0.0038, 0.3593], ["Si", 0.0093, 0.7544, 0.3576], ["Ge", 0.249, 0.5043, 0.359], ["Si", 0.5083, 0.2572, 0.3534], ["Ge", 0.7385, 0.992, 0.3546], ["Si", 0.5002, 0.7431, 0.3574], ["Ge", 0.751, 0.5032, 0.3591], ["Si", 0.1223, 0.125, 0.3114], ["Ge", 0.3778, 0.375, 0.3114], ["Si", 0.1223, 0.625, 0.3114], ["Ge", 0.3778, 0.875, 0.3114], ["Si", 0.6223, 0.125, 0.3114], ["Ge", 0.8778, 0.375, 0.3114], ["Si", 0.6223, 0.625, 0.3114], ["Ge", 0.8778, 0.875, 0.3114], ["Si", 0.0027, 0.0, 0.2669], ["Ge", 0.2472, 0.25, 0.2669], ["Si", 0.0027, 0.5, 0.2669], ["Ge", 0.2472, 0.75, 0.2669], ["Si", 0.5027, 0.0, 0.2669], ["Ge", 0.7472, 0.25, 0.2669], ["Si", 0.5027, 0.5, 0.2669], ["Ge", 0.7472, 0.75, 0.2669], ["Si", 0.1223, 0.375, 0.2224], ["Ge", 0.3778, 0.125, 0.2224], ["Si", 0.1223, 0.875, 0.2224], ["Ge", 0.3778, 0.625, 0.2224], ["Si", 0.6223, 0.375, 0.2224], ["Ge", 0.8778, 0.125, 0.2224], ["Si", 0.6223, 0.875, 0.2224], ["Ge", 0.8778, 0.625, 0.2224], ["Si", 0.0027, 0.25, 0.1779], ["Ge", 0.2472, 0.0, 0.1779], ["Si", 0.0027, 0.75, 0.1779], ["Ge", 0.2472, 0.5, 0.1779], ["Si", 0.5027, 0.25, 0.1779], ["Ge", 0.7472, 0.0, 0.1779], ["Si", 0.5027, 0.75, 0.1779], ["Ge", 0.7472, 0.5, 0.1779], ["Si", 0.1223, 0.125, 0.1335], ["Ge", 0.3778, 0.375, 0.1335], ["Si", 0.1223, 0.625, 0.1335], ["Ge", 0.3778, 0.875, 0.1335], ["Si", 0.6223, 0.125, 0.1335], ["Ge", 0.8778, 0.375, 0.1335], ["Si", 0.6223, 0.625, 0.1335], ["Ge", 0.8778, 0.875, 0.1335], ["Si", 0.0053, 0.001, 0.087], ["Ge", 0.2528, 0.2422, 0.0895], ["Si", 0.0015, 0.503, 0.091], ["Ge", 0.2536, 0.7462, 0.089], ["Si", 0.5041, 0.9973, 0.0879], ["Ge", 0.7459, 0.2497, 0.0878], ["Si", 0.5056, 0.4942, 0.0869], ["Ge", 0.7463, 0.7508, 0.0881], ["Si", 0.1221, 0.3733, 0.0509], ["Ge", 0.3995, 0.1402, 0.0435], ["Si", 0.1344, 0.8774, 0.044], ["Ge", 0.3992, 0.6371, 0.0433], ["Si", 0.6141, 0.3592, 0.0389], ["Ge", 0.8828, 0.1315, 0.043], ["Si", 0.6156, 0.8628, 0.0414], ["Ge", 0.888, 0.6354, 0.0459], ["Si", 0.9874, 0.2871, 0.0017], ["Ge", 0.2789, 0.9961, 0.9996], ["Si", 0.0415, 0.7285, 0.0016], ["Ge", 0.2447, 0.5088, 0.0107], ["Si", 0.5745, 0.2337, 0.9722], ["Ge", 0.7455, 0.0022, 0.0029], ["Si", 0.5049, 0.7879, 0.9766], ["Ge", 0.7666, 0.4931, 0.006], ["O", 0.1425, 0.6349, 0.8999], ["O", 0.0596, 0.4568, 0.8186], ["Ga", 0.5978, 0.3741, 0.6268], ["O", 0.8849, 0.3506, 0.8987], ["O", 0.1635, 0.6588, 0.7045], ["O", 0.6071, 0.7961, 0.6356], ["O", 0.1065, 0.8174, 0.6137], ["O", 0.3633, 0.6861, 0.6495], ["Ga", 0.3856, 0.9701, 0.7499], ["O", 0.9567, 0.3901, 0.5701], ["O", 0.2453, 0.4343, 0.6652], ["Y", 0.8701, 0.31, 0.7122], ["O", 0.0906, 0.2386, 0.8735], ["Y", 0.6731, 0.3535, 0.5307], ["O", 0.6746, 0.0191, 0.5889], ["Ga", 0.9614, 0.7318, 0.6067], ["Ga", 0.0039, 0.7255, 0.894], ["O", 0.0405, 0.8567, 0.7435], ["Ga", 0.7445, 0.4213, 0.9141], ["O", 0.3208, 0.9834, 0.8051], ["O", 0.2566, 0.7015, 0.7912], ["O", 0.8221, 0.1116, 0.8702], ["O", 0.1342, 0.6206, 0.9915], ["Y", 0.3346, 0.3037, 0.7146], ["O", 0.3913, 0.152, 0.5751], ["O", 0.7417, 0.552, 0.9532], ["Ga", 0.5634, 0.5077, 0.8284], ["Y", 0.0461, 0.2021, 0.5358], ["Y", 0.4195, 0.7939, 0.8257], ["O", 0.038, 0.0425, 0.8216], ["Ga", 0.925, 0.9776, 0.8623], ["O", 0.8149, 0.9236, 0.812], ["Y", 0.9353, 0.0029, 0.7019], ["Y", 0.6177, 0.1104, 0.7106], ["O", 0.2323, 0.2192, 0.5004], ["O", 0.9972, 0.3223, 0.6524], ["O", 0.8474, 0.8481, 0.8976], ["Y", 0.6909, 0.7823, 0.7749], ["O", 0.5601, 0.0346, 0.8588], ["Ga", 0.6388, 0.6352, 0.5274], ["Y", 0.1226, 0.4716, 0.6121], ["O", 0.6603, 0.5563, 0.7829], ["O", 0.7578, 0.5291, 0.5494], ["O", 0.9938, 0.0726, 0.4868], ["O", 0.594, 0.8408, 0.9393], ["O", 0.279, 0.4426, 0.9604], ["O", 0.8918, 0.8102, 0.6604], ["O", 0.4049, 0.4966, 0.7304], ["O", 0.9002, 0.8585, 0.5727], ["Ga", 0.6861, 0.2884, 0.7897], ["O", 0.9065, 0.4884, 0.7358], ["O", 0.128, 0.5904, 0.4699], ["O", 0.2499, 0.0518, 0.9474], ["O", 0.9528, 0.5764, 0.6349], ["O", 0.9032, 0.1008, 0.5732], ["O", 0.4206, 0.5829, 0.8437], ["O", 0.7367, 0.2918, 0.5954], ["Y", 0.1997, 0.9922, 0.8656], ["O", 0.4595, 0.6592, 0.959], ["O", 0.8467, 0.3174, 0.7961], ["O", 0.3935, 0.9011, 0.5918], ["O", 0.5101, 0.8664, 0.7642], ["Ga", 0.9688, 0.8459, 0.797], ["Y", 0.4592, 0.0078, 0.9188], ["O", 0.9432, 0.4402, 0.4846], ["O", 0.3976, 0.891, 0.9802], ["O", 0.5902, 0.9589, 0.5041], ["O", 0.8656, 0.8958, 0.4622], ["Y", 0.7806, 0.9649, 0.5286], ["O", 0.7318, 0.7467, 0.5002], ["O", 0.9944, 0.7859, 0.9558], ["O", 0.048, 0.0491, 0.6451], ["O", 0.4319, 0.131, 0.7422], ["Y", 0.0496, 0.2361, 0.8003], ["Y", 0.2596, 0.2573, 0.9241], ["Y", 0.0565, 0.4537, 0.8879], ["Y", 0.705, 0.705, 0.8976], ["O", 0.889, 0.7063, 0.7801], ["O", 0.2416, 0.307, 0.7769], ["Ga", 0.7289, 0.8107, 0.6749], ["Y", 0.8682, 0.5201, 0.8067], ["O", 0.5088, 0.2666, 0.6613], ["Y", 0.442, 0.1553, 0.8177], ["O", 0.6673, 0.3092, 0.731], ["O", 0.2445, 0.7819, 0.51], ["O", 0.2587, 0.4227, 0.8761], ["O", 0.7238, 0.6786, 0.7101], ["Ga", 0.1736, 0.637, 0.5249], ["O", 0.6141, 0.7537, 0.8395], ["O", 0.265, 0.1715, 0.6648], ["O", 0.3886, 0.3811, 0.4733], ["O", 0.2791, 0.8934, 0.7148], ["O", 0.7359, 0.9335, 0.7159], ["O", 0.3366, 0.1367, 0.8749], ["O", 0.6283, 0.0944, 0.9763], ["Ga", 0.5465, 0.9374, 0.6115], ["O", 0.3797, 0.9315, 0.4663], ["O", 0.5445, 0.5237, 0.6478], ["O", 0.9954, 0.0297, 0.917], ["Ga", 0.1932, 0.7781, 0.7456], ["Y", 0.9477, 0.6546, 0.708], ["O", 0.3457, 0.8649, 0.8847], ["Ga", 0.8901, 0.9266, 0.9486], ["O", 0.9012, 0.606, 0.8762], ["Ga", 0.7795, 0.1346, 0.6115], ["O", 0.7265, 0.1902, 0.4963], ["O", 0.5214, 0.3752, 0.5718], ["Ga", 0.8679, 0.407, 0.621], ["O", 0.883, 0.3851, 0.9916], ["Ga", 0.0222, 0.9649, 0.5923], ["Ga", 0.4086, 0.1542, 0.6333], ["O", 0.0536, 0.2537, 0.9569], ["Ga", 0.9183, 0.5215, 0.5355], ["O", 0.0452, 0.8361, 0.8512], ["Ga", 0.7077, 0.0454, 0.8342], ["O", 0.5203, 0.6772, 0.5621], ["O", 0.4902, 0.0234, 0.6589], ["O", 0.9851, 0.1646, 0.7359], ["O", 0.1685, 0.2829, 0.5888], ["O", 0.1427, 0.0355, 0.5604], ["Y", 0.2709, 0.8586, 0.6455], ["O", 0.6557, 0.3074, 0.9396], ["O", 0.7496, 0.4187, 0.6615], ["Y", 0.3182, 0.995, 0.5377], ["O", 0.5282, 0.1073, 0.4406], ["Y", 0.623, 0.5056, 0.7141], ["Y", 0.3385, 0.3361, 0.5493], ["Y", 0.2574, 0.4912, 0.8072], ["Ga", 0.5074, 0.6606, 0.6189], ["O", 0.4437, 0.2095, 0.9515], ["O", 0.7923, 0.1361, 0.6701], ["Ga", 0.3069, 0.5725, 0.6894], ["O", 0.5453, 0.34, 0.817], ["O", 0.5811, 0.5122, 0.4891], ["O", 0.2421, 0.5139, 0.5561], ["O", 0.6789, 0.5116, 0.8706], ["Y", 0.3261, 0.5871, 0.9112], ["Ga", 0.9533, 0.1969, 0.9045], ["O", 0.6514, 0.1239, 0.786], ["O", 0.024, 0.6365, 0.5549], ["Ga", 0.117, 0.2019, 0.6391]]}, "structure_after_r2scan": {"lattice_angstrom": [[11.106, 0.0, 0.0], [0.0, 11.106, 0.0], [0.0, 0.0, 31.207]], "sites_fractional": [["Si", 0.9683, 0.9924, 0.4444], ["Ge", 0.2671, 0.2791, 0.447], ["Si", 0.0202, 0.5068, 0.4467], ["Ge", 0.2724, 0.7895, 0.4524], ["Si", 0.5167, 0.9653, 0.4575], ["Ge", 0.7309, 0.2276, 0.4367], ["Si", 0.485, 0.4769, 0.449], ["Ge", 0.7688, 0.7686, 0.4432], ["Si", 0.1217, 0.3766, 0.401], ["Ge", 0.3813, 0.1445, 0.4009], ["Si", 0.1206, 0.882, 0.4061], ["Ge", 0.38, 0.631, 0.4084], ["Si", 0.6147, 0.3782, 0.4], ["Ge", 0.8766, 0.1205, 0.3946], ["Si", 0.6181, 0.8658, 0.4011], ["Ge", 0.8894, 0.6244, 0.4031], ["Si", 0.0048, 0.2519, 0.355], ["Ge", 0.249, 0.0026, 0.3593], ["Si", 0.0074, 0.7537, 0.3574], ["Ge", 0.2503, 0.5059, 0.3584], ["Si", 0.5055, 0.2541, 0.3533], ["Ge", 0.7386, 0.9942, 0.3547], ["Si", 0.4999, 0.7442, 0.3567], ["Ge", 0.7508, 0.5041, 0.3578], ["Si", 0.1223, 0.125, 0.3114], ["Ge", 0.3778, 0.375, 0.3114], ["Si", 0.1223, 0.625, 0.3114], ["Ge", 0.3778, 0.875, 0.3114], ["Si", 0.6223, 0.125, 0.3114], ["Ge", 0.8778, 0.375, 0.3114], ["Si", 0.6223, 0.625, 0.3114], ["Ge", 0.8778, 0.875, 0.3114], ["Si", 0.0027, 0.0, 0.2669], ["Ge", 0.2472, 0.25, 0.2669], ["Si", 0.0027, 0.5, 0.2669], ["Ge", 0.2472, 0.75, 0.2669], ["Si", 0.5027, 0.0, 0.2669], ["Ge", 0.7472, 0.25, 0.2669], ["Si", 0.5027, 0.5, 0.2669], ["Ge", 0.7472, 0.75, 0.2669], ["Si", 0.1223, 0.375, 0.2224], ["Ge", 0.3778, 0.125, 0.2224], ["Si", 0.1223, 0.875, 0.2224], ["Ge", 0.3778, 0.625, 0.2224], ["Si", 0.6223, 0.375, 0.2224], ["Ge", 0.8778, 0.125, 0.2224], ["Si", 0.6223, 0.875, 0.2224], ["Ge", 0.8778, 0.625, 0.2224], ["Si", 0.0027, 0.25, 0.1779], ["Ge", 0.2472, 0.0, 0.1779], ["Si", 0.0027, 0.75, 0.1779], ["Ge", 0.2472, 0.5, 0.1779], ["Si", 0.5027, 0.25, 0.1779], ["Ge", 0.7472, 0.0, 0.1779], ["Si", 0.5027, 0.75, 0.1779], ["Ge", 0.7472, 0.5, 0.1779], ["Si", 0.1223, 0.125, 0.1335], ["Ge", 0.3778, 0.375, 0.1335], ["Si", 0.1223, 0.625, 0.1335], ["Ge", 0.3778, 0.875, 0.1335], ["Si", 0.6223, 0.125, 0.1335], ["Ge", 0.8778, 0.375, 0.1335], ["Si", 0.6223, 0.625, 0.1335], ["Ge", 0.8778, 0.875, 0.1335], ["Si", 0.0044, 0.0015, 0.087], ["Ge", 0.2517, 0.2413, 0.0895], ["Si", 0.0007, 0.503, 0.0909], ["Ge", 0.2535, 0.7455, 0.0886], ["Si", 0.5015, 0.998, 0.0878], ["Ge", 0.7456, 0.2511, 0.0872], ["Si", 0.5023, 0.4964, 0.0859], ["Ge", 0.7457, 0.7517, 0.0881], ["Si", 0.121, 0.3724, 0.0504], ["Ge", 0.4006, 0.143, 0.0426], ["Si", 0.1321, 0.8768, 0.0436], ["Ge", 0.3982, 0.6398, 0.0411], ["Si", 0.613, 0.3605, 0.0375], ["Ge", 0.8846, 0.1344, 0.0424], ["Si", 0.6154, 0.8659, 0.0412], ["Ge", 0.8875, 0.6356, 0.0452], ["Si", 0.9874, 0.2898, 0.0004], ["Ge", 0.2783, 0.9945, 0.001], ["Si", 0.0418, 0.7267, 0.0013], ["Ge", 0.2428, 0.5086, 0.0113], ["Si", 0.5783, 0.2374, 0.971], ["Ge", 0.7455, 0.0043, 0.0037], ["Si", 0.5029, 0.7887, 0.9771], ["Ge", 0.7672, 0.4929, 0.0056], ["O", 0.1478, 0.6267, 0.8969], ["O", 0.0551, 0.4441, 0.8202], ["Ga", 0.5941, 0.3724, 0.6267], ["O", 0.8835, 0.3439, 0.8953], ["O", 0.1643, 0.666, 0.7], ["O", 0.6028, 0.7947, 0.6357], ["O", 0.1011, 0.8151, 0.6119], ["O", 0.3599, 0.6786, 0.6462], ["Ga", 0.3815, 0.9702, 0.7507], ["O", 0.9483, 0.3872, 0.5697], ["O", 0.241, 0.4322, 0.6648], ["Y", 0.8664, 0.3147, 0.7136], ["O", 0.0873, 0.2156, 0.8709], ["Y", 0.6663, 0.3538, 0.5315], ["O", 0.6689, 0.0175, 0.5878], ["Ga", 0.9543, 0.7306, 0.6066], ["Ga", 0.0068, 0.7155, 0.8949], ["O", 0.0351, 0.8534, 0.7412], ["Ga", 0.7487, 0.4236, 0.9131], ["O", 0.3118, 0.9861, 0.8045], ["O", 0.2496, 0.698, 0.7897], ["O", 0.82, 0.1089, 0.8682], ["O", 0.1346, 0.6197, 0.9892], ["Y", 0.3325, 0.3027, 0.7152], ["O", 0.3838, 0.1481, 0.575], ["O", 0.7433, 0.5531, 0.9523], ["Ga", 0.561, 0.51, 0.8289], ["Y", 0.0402, 0.2017, 0.5359], ["Y", 0.4088, 0.7935, 0.8265], ["O", 0.0225, 0.0233, 0.8169], ["Ga", 0.9112, 0.9646, 0.8647], ["O", 0.8016, 0.918, 0.813], ["Y", 0.9297, 0.0049, 0.7011], ["Y", 0.6148, 0.1109, 0.7112], ["O", 0.2225, 0.2286, 0.499], ["O", 0.9947, 0.323, 0.6522], ["O", 0.8295, 0.8428, 0.8997], ["Y", 0.6851, 0.7778, 0.7779], ["O", 0.5524, 0.0351, 0.8577], ["Ga", 0.6359, 0.6353, 0.5256], ["Y", 0.1182, 0.4706, 0.6129], ["O", 0.6558, 0.5586, 0.7825], ["O", 0.7528, 0.5292, 0.5475], ["O", 0.9871, 0.0737, 0.4861], ["O", 0.5898, 0.8586, 0.9411], ["O", 0.2778, 0.439, 0.9609], ["O", 0.8858, 0.8078, 0.659], ["O", 0.4062, 0.4964, 0.7274], ["O", 0.8958, 0.857, 0.5713], ["Ga", 0.681, 0.2893, 0.7896], ["O", 0.911, 0.491, 0.7366], ["O", 0.124, 0.5879, 0.4691], ["O", 0.2484, 0.0525, 0.9484], ["O", 0.947, 0.574, 0.6335], ["O", 0.8958, 0.0997, 0.572], ["O", 0.4146, 0.5787, 0.8435], ["O", 0.7277, 0.2897, 0.595], ["Y", 0.1895, 0.9968, 0.8665], ["O", 0.4827, 0.665, 0.9484], ["O", 0.8421, 0.319, 0.794], ["O", 0.3881, 0.8981, 0.5935], ["O", 0.5043, 0.8642, 0.7651], ["Ga", 0.9691, 0.8581, 0.7971], ["Y", 0.4537, 0.0079, 0.9193], ["O", 0.9391, 0.4384, 0.4834], ["O", 0.3877, 0.8834, 0.9787], ["O", 0.588, 0.9666, 0.5016], ["O", 0.8611, 0.8983, 0.4605], ["Y", 0.7767, 0.9639, 0.5283], ["O", 0.7264, 0.7486, 0.4983], ["O", 0.9934, 0.7804, 0.9545], ["O", 0.0421, 0.0487, 0.6434], ["O", 0.4285, 0.1305, 0.7416], ["Y", 0.0411, 0.2325, 0.8006], ["Y", 0.2614, 0.2527, 0.9264], ["Y", 0.0562, 0.4451, 0.8905], ["Y", 0.6795, 0.7073, 0.9029], ["O", 0.8891, 0.7098, 0.782], ["O", 0.2383, 0.307, 0.7766], ["Ga", 0.7239, 0.8099, 0.6756], ["Y", 0.8678, 0.5211, 0.8096], ["O", 0.5022, 0.2681, 0.6606], ["Y", 0.4355, 0.1567, 0.8186], ["O", 0.6625, 0.311, 0.7306], ["O", 0.2392, 0.7763, 0.5091], ["O", 0.2562, 0.4122, 0.8767], ["O", 0.7226, 0.6785, 0.711], ["Ga", 0.1663, 0.6333, 0.5246], ["O", 0.6011, 0.749, 0.841], ["O", 0.2602, 0.1727, 0.6647], ["O", 0.3848, 0.3835, 0.4714], ["O", 0.278, 0.8926, 0.7143], ["O", 0.7326, 0.935, 0.7151], ["O", 0.3312, 0.1365, 0.8748], ["O", 0.6346, 0.0998, 0.976], ["Ga", 0.5424, 0.9365, 0.6124], ["O", 0.3753, 0.9197, 0.4667], ["O", 0.5489, 0.5247, 0.6459], ["O", 0.9863, 0.0232, 0.9173], ["Ga", 0.1894, 0.7779, 0.7445], ["Y", 0.941, 0.661, 0.7109], ["O", 0.3364, 0.8715, 0.8836], ["Ga", 0.883, 0.918, 0.9501], ["O", 0.9103, 0.5919, 0.8772], ["Ga", 0.7735, 0.1335, 0.6112], ["O", 0.7305, 0.2028, 0.492], ["O", 0.5134, 0.3746, 0.5715], ["Ga", 0.8659, 0.4093, 0.6219], ["O", 0.8834, 0.3869, 0.9885], ["Ga", 0.0186, 0.9627, 0.5911], ["Ga", 0.4033, 0.1534, 0.6334], ["O", 0.0516, 0.2578, 0.9543], ["Ga", 0.9139, 0.5176, 0.5348], ["O", 0.0358, 0.8326, 0.8541], ["Ga", 0.7009, 0.0441, 0.834], ["O", 0.5194, 0.6802, 0.5605], ["O", 0.4905, 0.0269, 0.6586], ["O", 0.9806, 0.1653, 0.7349], ["O", 0.1625, 0.2812, 0.5885], ["O", 0.1372, 0.0324, 0.5579], ["Y", 0.2638, 0.8469, 0.6466], ["O", 0.655, 0.3098, 0.9364], ["O", 0.7477, 0.4166, 0.6618], ["Y", 0.315, 0.9871, 0.5388], ["O", 0.5012, 0.1027, 0.4389], ["Y", 0.6173, 0.5063, 0.7144], ["Y", 0.331, 0.334, 0.5496], ["Y", 0.2494, 0.4863, 0.81], ["Ga", 0.5061, 0.6592, 0.6173], ["O", 0.4477, 0.2097, 0.9499], ["O", 0.7885, 0.1369, 0.6694], ["Ga", 0.3043, 0.5704, 0.6881], ["O", 0.5407, 0.3423, 0.816], ["O", 0.578, 0.5113, 0.4879], ["O", 0.2344, 0.5108, 0.5558], ["O", 0.682, 0.5127, 0.8689], ["Y", 0.3284, 0.5778, 0.9124], ["Ga", 0.9486, 0.1896, 0.9037], ["O", 0.6494, 0.1251, 0.7853], ["O", 0.0164, 0.6354, 0.5533], ["Ga", 0.1123, 0.2014, 0.6394]]}, "definitions": "The barrier for holes is the channel's valence edge less the insulator's, and that for electrons is the insulator's conduction edge less the channel's. By our own rule, the glass's valence edge passes over one filled level for every 20 anions, which in oxides usually puts it 0.2 to 0.7 eV under the highest, and with nitrogen can put it further. Its conduction edge passes over up to as many empty levels that are spread over fewer than ten atoms.", "run_times": ["r²SCAN and HSE06 on the channel's crystal in our DFT code (8 atoms): 40 s on 16 vCPUs (AMD EPYC).", "melt, quench and vibrations of the glass with PET-MAD, 6 runs (110 atoms): 2,255 to 2,352 s each on 4 vCPUs (AMD EPYC).", "r²SCAN relaxation of the glass in our DFT code, 6 runs (110 atoms): 158 to 882 s each on 16 vCPUs (AMD EPYC, Intel Xeon).", "levels of the glass in our DFT code, once with HSE06 and twice with dielectric-dependent PBE0, 6 runs (110 atoms): 280 to 1,529 s each on 16 vCPUs (AMD EPYC, Intel Xeon).", "melt and quench of the insulator on the channel with PET-MAD, 10 runs (229 atoms): 613 to 1,664 s each on 16 vCPUs (AMD EPYC, Intel Xeon).", "r²SCAN relaxation of the stack in our DFT code, 10 runs (229 atoms): 154 to 571 s each on 16 vCPUs (AMD EPYC, Intel Xeon)."]}